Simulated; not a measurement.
{"material": "anatase TiO₂ with 1 Zn for Ti and 2 Sb for Ti in 8 formula units, in the lowest arrangement found, stress-free", "wanted": "its permittivity, soft modes and gap, as a capacitor's dielectric", "series": ["anatase TiO₂ with 1 Zn for Ti in 8 formula units, made neutral, in the lowest arrangement found, stress-free: what makes it neutral changes", "anatase TiO₂ with 1 M for Ti and 2 Sb for Ti in 8 formula units, in the lowest arrangement found, stress-free: M changes", "anatase TiO₂ with n times 1 Zn for Ti and 2 Sb for Ti, in the lowest arrangement found, stress-free: the share changes", "anatase TiO₂ with 1 Zn for Ti and 2 M for Ti in 8 formula units, in the lowest arrangement found, stress-free: M changes"], "method": "Plane-wave PAW DFT in VASP 6.6.1 (a patched build, r10), at 0 K and without spin, in a neutral periodic cell, Ti₅ZnSb₂O₁₆. It has a cutoff of 600 eV, mostly the GW potentials, a correction for Pulay stress, and 8 k-points, moved a quarter of a step off Γ. The learned potential PET-MAD relaxed all 6 distinct arrangements of the added and missing atoms. It then searched for distortions from 190 shaken starts, and PBEsol relaxed its lowest 4 minima and went on from the lowest. The arrangements had two searches, of which the second and longer favoured symmetric ones, and replaced the first only if PBEsol put it 3 meV per formula unit lower. Each functional relaxed the atoms and the lattice itself, and went on downhill wherever a vibration at Γ was unstable, alone or with a strain, whose stiffness was taken from the learned potential. So only distortions with this cell's period were tried. Force constants are by central differences: along all 69 directions in PBEsol, and along the soft and polar ones (15 in r²SCAN+rVV10 and 13 in the LDA) in the others, with PBEsol's between the rest. Optical permittivities and Born charges are by perturbation theory, which VASP doesn't have for meta-GGAs. So each permittivity that is labelled r²SCAN+rVV10 has that functional's structure and forces, but PBEsol's optical part and Born charges on that structure. For fields of 1 MV/cm, the atoms are relaxed at fixed strain under the field's forces on their zero-field Born charges, with the symmetry that the field leaves. Gaps are on a finer mesh through Γ. A hybrid's is for the r²SCAN+rVV10 structure, as PBEsol's gap there plus the hybrid's change from it on a coarse mesh. The dielectric-dependent hybrid is PBE0 with its share of exact exchange set to 1 over PBEsol's mean optical permittivity there. In r²SCAN+rVV10 the force on an atom of Zn has a numerical ripple as it crosses the real-space grid. That was measured by sliding the whole crystal rigidly, at one k-point, and taken off the force constants, though some of it remains in the structure and in the values in a field. ", "definitions": "Permittivities are relative and at fixed strain, for one domain with classical ions at 0 K, and have no part from moving walls, hopping defects or carriers. a, b and c are the conventional axes of the ideal anatase structure, as this cell deforms them. Where it shears them, values along a, b and c are along the three perpendicular directions that lie nearest to them. A mean is a third of the trace. A numerical range is for every force constant being 0.1 eV/Å² stiffer or softer, and a permittivity is given as over a value where a direction that carries a dipole is too flat to resolve. The permittivity between two fields is the change in electric displacement over the change in field, each applied to the relaxed cell. An axis's soft mode is the lowest transverse vibration that gives at least a tenth of the ions' permittivity along it, or else the one that gives most. Where several give about a tenth, a slight change in the forces can change which that is. A negative frequency is an imaginary one. A polar distortion is one that allows a polarisation which the ions on their ideal sites wouldn't, and may be only a dopant's off-centring. Shifts are from the nearest ideal sites, less the anions' mean shift. Their polarisation has no part from the electrons, and includes that of the atoms that move around a dopant or vacancy, which isn't ferroelectricity. Space groups hold within 0.012 Å, and coordinations are Hoppe's effective ones. A cell's framework is the bonds of the cations on Ti's sites, up to 1.3 times each one's mean length. The cell counts as its phase while it keeps most of the ideal framework's bonds, gains few others, and keeps roughly its shape, so it may be tilted, distorted, or rebuilt around a dopant.", "known_errors": ["Against measurements, where the first method is judged by marks that were set beforehand. In these checks alone, a cell with any polar distortion counts as having a 1/ε of 0, since none of the measured crystals is ferroelectric.", "1/ε of rutile, anatase, SnO₂ and GeO₂ at room temperature, in r²SCAN+rVV10, PBEsol and the LDA: 7 values are off by a mean 27%, 31% and 21%, or with signs −23%, −31% and −19% (mark 20%). That misses.", "1/ε of rutile, titanates and BaZrO₃ under 50 K, in r²SCAN+rVV10, PBEsol and the LDA: 6 values are off by a mean 32%, 49% and 31%, or with signs −27%, −49% and −2.7% (mark 20%). That misses.", "1/ε between undoped oxides or their axes, in r²SCAN+rVV10, PBEsol and the LDA: 20 changes are off by 23%, 24% and 26% of their mean size (mark 50%); the sign is right in 20, 20 and 20 of 20 (mark 80%). That passes. Scored again afterwards, with each polar cell's own permittivity: 20 changes are off by 24%, 26% and 26% of their mean size; the sign is right in 20, 19 and 20 of 20.", "1/ε with doping or alloying, in rutile, perovskites and MgO, where Al in rutile has only a sign, in r²SCAN+rVV10, PBEsol and the LDA: 7 changes are off by 132%, 122% and 136% of their mean size (mark 50%); the sign is right in 8, 5 and 7 of 10 (mark 80%). That misses. Scored again afterwards, with each polar cell's own permittivity: 7 changes are off by 62%, 72% and 63% of their mean size; the sign is right in 8, 6 and 7 of 10.", "SrTiO₃'s permittivity between ±1 MV/cm at room temperature, from a fit that is probably extrapolated, and which of two directions in rutile a field lowers more, in r²SCAN+rVV10, PBEsol and the LDA: 1 value is off by 39%, 54% and 17%, or with signs 39%, 54% and 17% (mark 30%); the sign is right in 1, 1 and 1 of 1 (mark 100%). That misses.", "Undoped oxides' soft modes at room temperature, in r²SCAN+rVV10, PBEsol and the LDA: 11 values are off by a mean 17%, 27% and 15%, or with signs −14%, −27% and −9% (mark 15%). That misses.", "Undoped oxides' lattice constants at room temperature, in r²SCAN+rVV10, PBEsol and the LDA: 12 values are off by a mean 0.2%, 0.3% and 1.2%, or with signs −0.2%, −0.3% and −1.2% (mark 0.5%). That passes.", "Undoped oxides' optical permittivity, which for the first method is PBEsol's on its structure, in r²SCAN+rVV10, PBEsol and the LDA: 7 values are off by a mean 15%, 16% and 15%, or with signs 15%, 16% and 15% (mark 10%). That misses.", "Undoped oxides' gaps, mostly optical ones, in HSE06, the dielectric-dependent hybrid, r²SCAN+rVV10, PBEsol and the LDA: 18 values are off by a mean 8%, 6%, 29%, 42% and 40%, or with signs −2.6%, 3.0%, −29%, −42% and −40% (mark 10%); 11 changes are off by 38%, 20%, 38%, 48% and 43% of their mean size (mark 50%); the sign is right in 10, 11, 10, 9 and 10 of 11 (mark 80%). That passes.", "A ferroelectric cell's permittivity is that of one frozen domain. So a dopant or strain that makes it more polar can lower it here, and yet raise it at room temperature, by bringing the Curie point nearer. No such permittivity has a check against measurements.", "A finer k-mesh moved a soft mode's force constant by up to 0.1 eV/Å² in rutile, anatase and SrTiO₃, which is about 3% of a permittivity of 100, and 30% of one of 1,000. Equivalent axes can differ by as much. Four cases were repeated whole on finer meshes, which moved their gaps by under 1%.", "In the first 63 repeats in Quantum ESPRESSO, with other potentials, PBEsol's 1/ε differed by a median 3%. Soft crystals differed more: KTaO₃'s permittivity was about 330 here and 2,500 there, and BaO's 109 and 75.", "A doped cell is one arrangement, and not an average over them. So the arrangement, and the cell's shape, can decide the sign of a change, and of a trend with the share.", "The learned potential slightly favours polar forms. Of the first 135 cells that were searched again from another seed, two ended lower, by 1 and 4 meV per formula unit. "], "static_permittivity_along_a_b_c": {"r²SCAN+rVV10": [30.4, 30.4, 18.4], "PBEsol": [32.9, 32.9, 19.6], "LDA": [27.6, 27.6, 18.8]}, "mean_static_permittivity": {"r²SCAN+rVV10": 26.4, "PBEsol": 28.5, "LDA": 24.7}, "principal_static_permittivities": {"r²SCAN+rVV10": [18.4, 26.8, 34.0], "PBEsol": [19.6, 28.8, 37.0], "LDA": [18.8, 25.1, 30.2]}, "optical_permittivity_along_a_b_c": {"PBEsol on the r²SCAN+rVV10 structure": [5.61, 5.61, 5.31], "PBEsol": [5.61, 5.61, 5.34], "LDA": [5.6, 5.6, 5.32]}, "along b (the most polarisable axis in PBEsol)": {"static_permittivity's_numerical_range": {"r²SCAN+rVV10": [29.9, 30.9], "PBEsol": [32.3, 33.6], "LDA": [27.3, 28.0]}, "permittivity_between_fields_of_±1_MV_per_cm": {"r²SCAN+rVV10": 30.2, "PBEsol": 32.5, "LDA": 27.5}, "polarisation_gained_in_each_field_uC_per_cm2": {"r²SCAN+rVV10": [2.57, 2.59], "PBEsol": [2.78, 2.8], "LDA": [2.34, 2.35]}, "energy_stored_in_each_field_J_per_cm3": {"r²SCAN+rVV10": [1.28, 1.28], "PBEsol": [1.38, 1.39], "LDA": [1.17, 1.17]}}, "soft_mode_along_a_b_c_per_cm": {"r²SCAN+rVV10": [135, 135, 155], "PBEsol": [118, 118, 146], "LDA": [140, 140, 153]}, "its_share_of_the_ions'_permittivity": {"r²SCAN+rVV10": [0.17, 0.17, 0.13], "PBEsol": [0.14, 0.14, 0.17], "LDA": [0.13, 0.13, 0.15]}, "the_cell's_lowest_and_highest_optical_vibration_per_cm": {"PBEsol": [62, 824]}, "gap_eV": {"r²SCAN+rVV10": 2.59, "PBEsol": 2.22, "LDA": 2.18, "HSE06": 3.83, "dielectric-dependent hybrid": 3.91}, "dielectric-dependent_hybrid's_share_of_exact_exchange": 0.181, "space_group": {"r²SCAN+rVV10": "P2, whose arrangement is itself polar", "PBEsol": "P2, whose arrangement is itself polar", "LDA": "P2, whose arrangement is itself polar"}, "a_b_c_A": {"r²SCAN+rVV10": [3.817, 3.817, 9.79], "PBEsol": [3.819, 3.819, 9.853], "LDA": [3.787, 3.787, 9.767]}, "angles_deg": {"r²SCAN+rVV10": [90.0, 90.0, 90.0], "PBEsol": [90.0, 90.0, 90.0], "LDA": [90.0, 90.0, 90.0]}, "volume_per_formula_unit_A3": {"r²SCAN+rVV10": 35.66, "PBEsol": 35.93, "LDA": 35.01}, "mean_polar_shift_of_Ti_along_a_b_c_A": {"r²SCAN+rVV10": [-0.012, -0.012, 0.0], "PBEsol": [-0.012, -0.012, 0.0], "LDA": [-0.012, -0.012, 0.0]}, "polarisation_of_the_ions'_shifts_by_formal_charges_uC_per_cm2": {"r²SCAN+rVV10": 1.8, "PBEsol": 1.8, "LDA": 1.8}, "what_explains_them_in_r²SCAN+rVV10": {"by_element": {"Ti": {"mean_bond_A": 1.945, "shortest_bond_A": 1.859, "coordination": 5.7, "largest_shift_A": 0.09, "mean_PBEsol_born_charge_along_a_b_c_e": [5.72, 5.72, 5.15]}, "Sb": {"mean_bond_A": 1.97, "shortest_bond_A": 1.94, "coordination": 6.0, "largest_shift_A": 0.01, "mean_PBEsol_born_charge_along_a_b_c_e": [5.75, 5.75, 4.95]}, "Zn": {"mean_bond_A": 2.071, "shortest_bond_A": 2.031, "coordination": 5.7, "largest_shift_A": 0.0, "mean_PBEsol_born_charge_along_a_b_c_e": [2.65, 2.65, 2.65]}, "O": {"largest_shift_A": 0.16, "mean_PBEsol_born_charge_along_a_b_c_e": [-2.67, -2.67, -2.39]}}, "framework's_bonds": {"ideal": 48, "lost": 0, "new": 0}, "valence_edge": {"over_the_mean_potential_at_the_oxygen_cores_eV": 122.46, "elements'_shares": {"O": 0.82, "Zn": 0.13, "Ti": 0.05}}, "conduction_edge": {"over_the_mean_potential_at_the_oxygen_cores_eV": 125.05, "elements'_shares": {"Ti": 0.98}}}, "changes": {"from": "anatase TiO₂, stress-free", "1000 over the mean static permittivity": {"r²SCAN+rVV10": 16.8, "PBEsol": 15.8, "LDA": 18.1, "methods_agree_on_the_sign": "yes"}, "the permittivity between fields of ±1 MV/cm along the most polarisable axis": {"r²SCAN+rVV10": -27.1, "PBEsol": -30.1, "LDA": -25.6, "methods_agree_on_the_sign": "yes"}, "the gap, in eV": {"r²SCAN+rVV10": 0.04, "PBEsol": 0.08, "LDA": 0.07, "HSE06": 0.14, "dielectric-dependent hybrid": 0.41, "methods_agree_on_the_sign": "yes"}}, "r²SCAN+rVV10_structure": {"cell_A": [[3.818, 3.818, 0.0], [3.817, -3.817, -0.001], [0.001, -0.001, -9.79]], "fractional_positions": {"Ti": "0.9952 0.5065 0.4935; 0.2429 0.2500 0.2500; 0.9952 0.9935 0.0065; 0.2381 0.7500 0.7500; 0.7665 0.2500 0.7500", "Sb": "0.5011 0.0005 0.5004; 0.5011 0.4995 0.9996", "Zn": "0.7498 0.7500 0.2500", "O": "0.0067 0.4912 0.3035; 0.0020 0.4994 0.7099; 0.0020 0.0006 0.7901; 0.4911 0.0070 0.3008; 0.2448 0.2509 0.0374; 0.2448 0.2491 0.4626; 0.4995 0.0017 0.7045; 0.0067 0.0088 0.1965; 0.2526 0.7424 0.5473; 0.2526 0.7576 0.9527; 0.4995 0.4983 0.7955; 0.7508 0.2572 0.5473; 0.7577 0.7465 0.0258; 0.7577 0.7535 0.4742; 0.7508 0.2428 0.9527; 0.4911 0.4930 0.1992"}}, "run_times": ["a search with the learned potential PET-MAD (24 atoms): 113 s on 16 vCPUs (AMD EPYC).", "a search with the learned potential PET-MAD (24 atoms): 106 s on 32 vCPUs (Intel Xeon).", "PBEsol relaxation in VASP, 5 runs (24 atoms): 162 to 239 s each on 16 vCPUs (AMD EPYC).", "PBEsol forces on displaced atoms in VASP, 3 runs (24 atoms): 1,399 to 1,639 s each on 16 vCPUs (AMD EPYC).", "r²SCAN+rVV10 relaxation in VASP (24 atoms): 884 s on 16 vCPUs (AMD EPYC).", "PBEsol permittivity and Born charges by perturbation theory in VASP, 2 runs (24 atoms): 1,247 to 1,645 s each on 16 vCPUs (AMD EPYC, Intel Xeon).", "r²SCAN+rVV10 forces on displaced atoms in VASP, 5 runs (24 atoms): 579 to 1,458 s each on 16 vCPUs (AMD EPYC, Intel Xeon).", "r²SCAN+rVV10 forces on a crystal that slides across the grid in VASP (24 atoms): 904 s on 16 vCPUs (AMD EPYC).", "r²SCAN+rVV10 relaxation under constant forces in VASP, 2 runs (24 atoms): 714 to 847 s each on 16 vCPUs (AMD EPYC).", "r²SCAN+rVV10 levels on a fine mesh in VASP (24 atoms): 690 s on 16 vCPUs (AMD EPYC).", "PBEsol relaxation under constant forces in VASP, 2 runs (24 atoms): 146 to 184 s each on 16 vCPUs (AMD EPYC, Intel Xeon).", "PBEsol levels on a fine mesh in VASP, 2 runs (24 atoms): 218 to 307 s each on 16 vCPUs (AMD EPYC, Intel Xeon).", "LDA relaxation in VASP (24 atoms): 250 s on 16 vCPUs (AMD EPYC).", "LDA forces on displaced atoms in VASP (24 atoms): 917 s on 16 vCPUs (AMD EPYC).", "LDA permittivity and Born charges by perturbation theory in VASP (24 atoms): 882 s on 16 vCPUs (Intel Xeon).", "LDA relaxation under constant forces in VASP, 2 runs (24 atoms): 120 to 166 s each on 16 vCPUs (AMD EPYC).", "LDA levels on a fine mesh in VASP (24 atoms): 342 s on 16 vCPUs (AMD EPYC).", "HSE06 single point in VASP (24 atoms): 663 s on 32 vCPUs (AMD EPYC).", "dielectric-dependent hybrid single point in VASP (24 atoms): 808 s on 32 vCPUs (AMD EPYC)."]}